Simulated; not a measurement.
{"formula": "ScPSe2S2", "space_group": "P-1", "property": "phonon spectrum", "method": {"name": "harmonic phonons by finite displacements in r²SCAN+rVV10", "program": "The DFT code for the forces and phonopy 4.13 for the interpolation, with our own scripts for the force constants and sums", "known_error": "In our tests of r²SCAN on insulators without moments, the highest optical frequency at Γ, without any longitudinal shift, was typically 1.3% from the measured one (91 crystals) and the entropy at 298 K 1.2% (62), with nine in ten within about 6 and 4%, but one soft polar mode was 30% too low."}, "notes": ["The force constants are from frozen waves at 8 distinct wavevectors, on a superlattice that is at least 12 Å across.", "The LO–TO splitting is from Born charges and ε∞ found by perturbation theory with r²SCAN.", "The optical frequencies at Γ are without the shift of the longitudinal modes.", "The sums over the modes are given whether or not the crystal survives to each temperature, and leave out anharmonicity and thermal expansion.", "An instability between the calculated wavevectors could be missed, as could a weak one to a uniform strain.", "The Debye temperature is that of a Debye spectrum with the same mean frequency, and can lie far from the usual one, which rests on the sound waves.", "The dispersion's lines are in the reciprocal axes of the conventional cell, and run from Γ up to the wave that doubles the primitive cell. A point with * is interpolated, which is least sure for the lowest branches, and can make a real mode imaginary. At ζ = 0 the longitudinal modes have their shift for that direction.", "Wavevectors q are in the reciprocal axes of the conventional cell.", "The remaining notes are on the crystal's structure and ground state.", "The gap in r²SCAN+rVV10 is typically 20 to 30% too narrow, by our tests."], "caution": "Some of these results are doubtful; see the notes after them.", "values": {"has_imaginary_modes": false, "highest_frequency_cm-1": 599, "optical_frequencies_at_gamma_cm-1": [77, 80, 81, 98, 101, 106, 122, 130, 137, 147, 153, 155, 162, 176, 192, 194, 200, 206, 222, 222, 233, 257, 274, 295, 300, 332, 338, 418, 426, 522, 526, 581, 583], "highest_longitudinal_frequency_at_gamma_cm-1": 599, "frequencies_at_zone_boundary_cm-1": {"q = (0, 0, 1/2)": [22, 27, 42, 66, 75, 86, 99, 103, 108, 117, 119, 141, 142, 153, 161, 165, 176, 191, 197, 197, 207, 222, 222, 233, 257, 275, 294, 305, 333, 337, 417, 427, 524, 526, 580, 592], "q = (0, 1/2, 0)": [34, 43, 52, 70, 72, 92, 97, 104, 110, 125, 136, 142, 145, 157, 160, 161, 176, 188, 197, 203, 205, 214, 229, 232, 257, 278, 295, 301, 331, 333, 426, 435, 519, 521, 578, 584], "q = (1/2, 1/2, 1/2)": [41, 68, 73, 80, 82, 90, 97, 98, 113, 115, 136, 136, 147, 150, 163, 169, 175, 177, 199, 204, 207, 219, 236, 239, 260, 270, 292, 305, 332, 334, 426, 432, 513, 530, 583, 588], "q = (1/2, 0, 1/2)": [43, 49, 64, 67, 70, 90, 95, 110, 116, 124, 130, 132, 141, 149, 157, 165, 174, 184, 194, 199, 215, 226, 228, 242, 262, 276, 290, 307, 331, 348, 423, 428, 525, 528, 582, 596], "q = (1/2, 1/2, 0)": [44, 68, 72, 77, 80, 90, 96, 98, 108, 118, 128, 135, 149, 152, 170, 172, 173, 178, 199, 204, 206, 220, 237, 238, 261, 270, 293, 306, 332, 336, 429, 432, 514, 531, 583, 587], "q = (0, 1/2, 1/2)": [44, 45, 59, 72, 74, 90, 101, 106, 109, 113, 137, 142, 145, 153, 161, 164, 178, 184, 197, 203, 204, 213, 229, 231, 257, 279, 294, 303, 330, 333, 424, 431, 519, 521, 582, 584], "q = (1/2, 0, 0)": [44, 46, 60, 66, 79, 88, 98, 103, 121, 121, 122, 126, 143, 155, 157, 165, 175, 187, 194, 198, 215, 228, 228, 245, 264, 274, 291, 305, 330, 353, 418, 435, 528, 528, 586, 595]}, "dispersion_cm-1": {"(ζ, 0, 0)": {"ζ = 0": [0, 0, 0, 77, 80, 81, 98, 101, 106, 122, 130, 138, 147, 153, 155, 162, 176, 192, 194, 200, 214, 222, 230, 233, 257, 290, 295, 308, 332, 349, 418, 426, 526, 533, 583, 595], "ζ = 1/4*": [21, 29, 58, 74, 76, 86, 100, 104, 110, 111, 124, 134, 148, 152, 161, 167, 173, 189, 194, 203, 209, 224, 229, 237, 266, 281, 293, 307, 331, 351, 418, 431, 526, 531, 584, 595], "ζ = 1/2": [44, 46, 60, 66, 79, 88, 98, 103, 121, 121, 122, 126, 143, 155, 157, 165, 175, 187, 194, 198, 215, 228, 228, 245, 264, 274, 291, 305, 330, 353, 418, 435, 528, 528, 586, 595]}, "(0, ζ, 0)": {"ζ = 0": [0, 0, 0, 77, 81, 83, 99, 101, 106, 122, 130, 138, 147, 153, 159, 162, 176, 192, 194, 200, 209, 222, 233, 238, 257, 276, 295, 301, 332, 338, 426, 435, 522, 526, 581, 583], "ζ = 1/4*": [18, 28, 47, 71, 77, 88, 98, 102, 105, 126, 134, 136, 146, 155, 162, 163, 172, 191, 195, 201, 209, 218, 230, 237, 257, 277, 295, 301, 331, 335, 426, 435, 520, 523, 579, 583], "ζ = 1/2": [34, 43, 52, 70, 72, 92, 97, 104, 110, 125, 136, 142, 145, 157, 160, 161, 176, 188, 197, 203, 205, 214, 229, 232, 257, 278, 295, 301, 331, 333, 426, 435, 519, 521, 578, 584]}, "(0, 0, ζ)": {"ζ = 0": [0, 0, 0, 77, 80, 81, 98, 101, 106, 122, 130, 138, 147, 153, 155, 162, 176, 192, 195, 200, 207, 222, 222, 233, 257, 274, 295, 306, 332, 339, 418, 426, 523, 526, 583, 587], "ζ = 1/4*": [15, 18, 30, 72, 76, 85, 99, 104, 105, 120, 124, 140, 144, 154, 158, 164, 176, 192, 195, 199, 207, 221, 223, 233, 257, 275, 294, 305, 333, 338, 418, 426, 524, 526, 581, 590], "ζ = 1/2": [22, 27, 42, 66, 75, 86, 99, 103, 108, 117, 119, 141, 142, 153, 161, 165, 176, 191, 197, 197, 207, 222, 222, 233, 257, 275, 294, 305, 333, 337, 417, 427, 524, 526, 580, 592]}}, "density_of_states": {"bin_width_cm-1": 40, "percent_of_modes": [3, 10, 15, 12, 14, 13, 6, 6, 6, 0, 6, 0, 1, 4, 6]}, "mean_frequency_cm-1": 229, "mean_frequency_by_element_cm-1": {"Sc": 200, "P": 391, "Se": 143, "S": 248}, "debye_temperature_of_the_mean_frequency_K": 438, "widest_gap_cm-1": 77, "branch_groups": [{"branches": 24, "range_cm-1": [0, 245], "kinetic_energy_percent": {"Se": 46, "S": 29, "Sc": 19}}, {"branches": 4, "range_cm-1": [257, 312], "kinetic_energy_percent": {"S": 57, "Sc": 32}}, {"branches": 2, "range_cm-1": [330, 353], "kinetic_energy_percent": {"S": 62, "P": 18, "Se": 16}}, {"branches": 2, "range_cm-1": [417, 436], "kinetic_energy_percent": {"P": 79, "Se": 16}}, {"branches": 2, "range_cm-1": [513, 539], "kinetic_energy_percent": {"P": 60, "S": 37}}, {"branches": 2, "range_cm-1": [578, 599], "kinetic_energy_percent": {"P": 59, "S": 40}}], "zero_point_energy_meV_per_atom": 42.5, "vibrational_free_energy_meV_per_atom": {"50 K": 42, "100 K": 38, "200 K": 22, "298 K": -5, "600 K": -126, "1000 K": -345}, "vibrational_entropy_J_per_K_mol_atoms": {"50 K": 3.5, "100 K": 10.1, "200 K": 21.5, "298 K": 29.8, "600 K": 46.1, "1000 K": 58.5}, "isochoric_heat_capacity_J_per_K_mol_atoms": {"50 K": 6.2, "100 K": 13.1, "200 K": 19.5, "298 K": 22.0, "600 K": 24.1, "1000 K": 24.6}, "isochoric_specific_heat_at_298_K_J_per_g_K": 0.442, "mean_on_site_force_constant_N_per_m": {"Sc": 123, "P": 335, "Se": 129, "S": 155}, "rms_displacement_along_one_axis_at_298_K_Å": {"Sc": 0.121, "P": 0.115, "Se": 0.125, "S": 0.131}, "rms_displacement_along_one_axis_at_0_K_Å": {"Sc": 0.05, "P": 0.049, "Se": 0.046, "S": 0.057}, "rms_displacement_by_axis_at_298_K_Å": {"Sc": {"a": 0.104, "b": 0.11, "c": 0.142}, "P": {"a": 0.102, "b": 0.104, "c": 0.136}, "Se": {"a": 0.117, "b": 0.105, "c": 0.149}, "S": {"a": 0.114, "b": 0.142, "c": 0.135}}}, "structure": {"cell": {"a": 6.4, "b": 6.719, "c": 6.862, "alpha": 83.04, "beta": 89.08, "gamma": 79.59}, "sites": [["Sc", "2i", 0.2113, 0.187, 0.0672], ["P", "2i", 0.317, 0.7793, 0.81], ["Se", "2i", 0.0702, 0.0563, 0.736], ["Se", "2i", 0.1186, 0.5475, 0.7796], ["S", "2i", 0.4111, 0.7853, 0.0946], ["S", "2i", 0.422, 0.2499, 0.3587]], "relaxed_in": "r²SCAN+rVV10", "starting_structure": "a calculated one from the Open Quantum Materials Database"}, "ground_state": {"method": "r²SCAN+rVV10", "program": "dft", "energy_above_hull_meV_per_atom": 10, "magnetic_order": "none"}, "notes_on_the_results": {"notes": ["The zone's boundary is listed only where a wave doubles the cell. The softest mode there has 55% of its kinetic energy on Se, 18% on S, 16% on Sc and 10% on P.", "The displacements are rough, since they rest on long waves that slide layers, chains or molecules past one another.", "The remaining notes are on the crystal's structure and ground state.", "Another structure of this formula, one from OQMD in space group P-1 too but with its atoms arranged differently, lies 6 meV per atom below the crystal."]}, "run_times": {"this_property": ["r²SCAN+rVV10 single point, 163 runs: from 8 s (12 atoms, 96 k-points) to 35 s (24 atoms, 48 k-points) on 16 vCPUs, summing to 58 min.", "r²SCAN DFPT permittivity and Born charges with their ground state (12 atoms, 60 k-points, further k-points of its own for the field's response): 59 s on 16 vCPUs (AMD EPYC).", "phonopy, phonon spectrum and thermal properties from given force constants (12 atoms): 4 s on 4 vCPUs (AMD EPYC).", "phonopy, phonon density of states from given force constants (12 atoms): 3 s on 4 vCPUs (AMD EPYC).", "phonopy, phonon dispersion from given force constants (12 atoms): 2 s on 4 vCPUs (AMD EPYC).", "Together these used 16 vCPU-hours."]}}